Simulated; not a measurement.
{"formula": "CePd2Sn2", "space_group": "P2_1/m", "property": "orbital make-up of the electronic states", "method": {"name": "r²SCAN, with Löwdin's projections of the states", "program": "our DFT code", "known_error": "In our tests on 61 crystals, our DFT code and VASP agreed within 0.05 eV on a centre and 1 point on a share nine times in ten, but another choice of orbitals often changes a share by 10 to 60% of itself, and typically moves a centre by 0.1 eV, or by 0.3 for an early metal's d and 0.7 for a metal's p."}, "notes": ["Our DFT code projects the states on free atoms' orbitals, made orthogonal by Löwdin's method, and our own script averages over energy, so counts and shares are approximate.", "A shell's centre is the mean energy of the middle 80% of its filled states, over all its element's atoms, and its marks are the means around their 10% and 90% points. Its count includes its share of the bonds, so a formally empty shell has one too.", "Energies are from the Fermi level, and states are counted down to −12 eV, or −17 for Ce 5d, Sn 5s and Sn 5p. A shell may have gaps between its marks, so its centre is a mean and needn't be a level. Weight in a distant band can pull a mark far out, and the centre too.", "Densities of states are of both spins, and are converged to about 5%, except beside narrow peaks and in dips. Those at the Fermi level are averaged over about 0.1 eV, so beside a steep edge they take in its tail.", "The rest of the states lies in shells that aren't named, such as most elements' outer s, or in no orbital, as between the atoms. Most metals' empty p shells aren't projected on, so their neighbours' counts and shares take in part of that weight.", "The d shell of Ce is wide enough to take in part of the neighbours' states, so its weight in the filled states and at the Fermi level can be too high.", "These states are calculated without spin–orbit coupling, which would split Ce 4f and Sn 5p.", "The remaining notes are on the crystal's structure and ground state.", "r²SCAN leaves the 4f electron of trivalent Ce at the Fermi level, which can make an insulator a metal. A partly filled 4f shell has several states in r²SCAN, and a calculation can end in one that is up to 0.1 eV per atom above the lowest.", "r²SCAN can give a metal moments that are too large, or that the real one lacks, and can choose the wrong order."], "caution": "The crystal's structure or ground state is in some doubt; see the notes after the results.", "values": {"filled_shells": {"Ce 5d": {"electrons_per_atom": 2.0, "centre_eV": -2.2, "lower_mark_eV": -6.7, "upper_mark_eV": -0.3}, "Ce 4f": {"electrons_per_atom": 1.2, "centre_eV": -0.57, "lower_mark_eV": -1.4, "upper_mark_eV": -0.3}, "Pd 4d": {"electrons_per_atom": 9.3, "centre_eV": -3.43, "lower_mark_eV": -4.7, "upper_mark_eV": -2.0}, "Sn 5s": {"electrons_per_atom": 1.4, "centre_eV": -7.72, "lower_mark_eV": -9.4, "upper_mark_eV": -2.5}, "Sn 5p": {"electrons_per_atom": 2.7, "centre_eV": -2.91, "lower_mark_eV": -5.5, "upper_mark_eV": -0.5}}, "states_at_the_fermi_level_per_eV_per_atom": 0.57, "mean_states_per_eV_per_atom_in_ranges_from_the_fermi_level": {"−1.5 to 0 eV": 0.7, "−0.3 to 0 eV": 0.57, "0 to 0.3 eV": 0.67, "0 to 1.5 eV": 1.8}, "shares_at_the_fermi_level_percent": {"Sn 5p": 30, "Ce 5d": 26, "Ce 4f": 18, "Pd 4d": 17, "Sn 5s": 4, "the rest": 5}, "states_at_the_fermi_level_per_eV_per_atom_of_its_element": {"Ce 5d": 0.74, "Ce 4f": 0.53, "Pd 4d": 0.24, "Sn 5s": 0.052, "Sn 5p": 0.43}}, "structure": {"cell": {"a": 4.64, "b": 4.617, "c": 10.503, "beta": 91.29}, "sites": [["Ce", "2e", 0.239, 0.25, 0.2446], ["Pd", "2e", 0.2558, 0.25, 0.6289], ["Pd", "2e", 0.7889, 0.25, 0.001], ["Sn", "2e", 0.2798, 0.25, 0.8767], ["Sn", "2e", 0.7499, 0.25, 0.5004]], "relaxed_in": "r²SCAN", "starting_structure": "a calculated one from the Materials Project"}, "ground_state": {"method": "r²SCAN", "program": "our DFT code", "energy_above_hull_meV_per_atom": 0, "magnetic_order": "antiferromagnetic", "kind_of_order_is_decided_in_this_method": false}, "notes_on_the_results": {"notes": ["Within 1.5 eV of the Fermi level the density of states, per eV and atom and averaged over about 0.1 eV, is highest (4.86) at +1.40 eV. Within 1.5 eV of the Fermi level it is lowest (0.53) at −1.35 eV.", "The remaining notes are on the crystal's structure and ground state.", "The crystal's relaxation began in space group P4/nmm with 10 atoms in the primitive cell, and didn't keep that symmetry.", "The magnetic order is undecided, since the lowest states are too close to rank with confidence."]}, "run_times": {"this_property": ["Our DFT code, r²SCAN single point with density of states (20 atoms, 128 k-points, 686-point k-mesh for the density of states, spin-polarised): 8.0 min on 16 vCPUs (AMD EPYC)."]}}